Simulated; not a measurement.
{"formula": "ScNbNi2Sn2", "space_group": "Pmn2_1", "property": "band gap", "method": {"name": "HSE06, without phonons or spin–orbit coupling, but for the values that name the coupling", "program": "dft", "known_error": "In our tests on eight compounds of Cr, Fe, Co or Ni without moments, HSE06's gap was always wider than the measured one, by 0.5 to 2.3 eV, about as much as it lay above plain r²SCAN's."}, "notes": ["The change that spin–orbit coupling makes to the gap is from HSE06 made self-consistent with it.", "Coordinates of k are in the reciprocal axes of the conventional cell."], "structure": {"cell": {"a": 4.254, "b": 8.539, "c": 6.029}, "sites": [["Sc", "2a", 0, 0.1223, 0], ["Nb", "2a", 0, 0.6262, 0.0139], ["Ni", "2a", 0, 0.3844, 0.2686], ["Ni", "2a", 0, 0.8628, 0.245], ["Sn", "2a", 0, 0.1248, 0.4977], ["Sn", "2a", 0, 0.6261, 0.5162]], "relaxed_in": "r²SCAN", "starting_structure": "a calculated one from the Open Quantum Materials Database"}, "values": {"band_gap_eV": 0.52, "gap_type": "indirect", "valence_top_at": "zone-boundary point k = (0, 0.5, 0)", "conduction_bottom_at": "zone-boundary point k = (0.5, 0, 0)", "least_direct_gap_eV": 0.61, "least_direct_gap_at": "Γ", "band_gap_with_spin_orbit_eV": 0.51, "least_direct_gap_with_spin_orbit_eV": 0.61}, "ground_state": {"method": "r²SCAN", "program": "dft", "energy_above_hull_meV_per_atom": 0, "band_gap_eV": 0.41, "band_gap_with_spin_orbit_eV": 0.41, "magnetic_order": "none"}, "run_times": {"this_property": ["HSE06 single point with band energies, 2 runs (12 atoms): 19 s (16 k-points, bands at 1 k-point) and 94 s (108 k-points, bands at 4 k-points) on 16 vCPUs (Intel Xeon).", "HSE06+SOC single point with band energies (12 atoms, 16 k-points, bands at 1 k-point): 4.2 min on 16 vCPUs (Intel Xeon).", "Together these used 98 vCPU-minutes."]}}